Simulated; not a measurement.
{"material": "I4/mcm Ta₅Si₃(101) on Fm-3m Pd(111)", "family": "joints between two conductors", "design": {"substrate": "Pd", "film": "Ta5Si3", "fit": 1}, "method": "One abrupt interface between two stoichiometric slabs in vacuum, at 0 K, with the film strained to the substrate. Indices are on the axes of each space group's standard setting. Each crystal was relaxed beforehand in r²SCAN+rVV10 in VASP. The learned potential PET-MAD ranked its faces and endings, and with D3 chose the arrangement, and but for magnetic metals and some other magnets set the film's thinning and inner displacements and each slab's far face, which DFT holds as they are. r²SCAN+rVV10 in our DFT code (PAW, 480 eV, dipole correction) relaxed up to 6 Å on each side of the interface, and the same atoms of each slab alone, for up to three pairs of endings. The values are those of the pair with the highest work of separation less the cost of its two cuts, which is the potential's less what the bare slabs gain in DFT.", "check_against_measurements": {"summary": "The works were compared with published values for 30 pairs. The 6 pairs of solid elements, whose values rest on estimated surface energies, were 0.27 J/m² off (root mean square), but the 24 of a metal on a carbide, nitride or boride, mostly measured as liquid drops and then raised by 28% (the median by which the solid metals' calculated surface energies exceed their liquids' measured surface tensions), were 1.3 J/m² too high on average, and their differences hardly beat predicting none (1.15 against 1.26 J/m²). The work functions of 41 faces, nearly all of elements, were 0.31 eV off, and 0.11 eV too low on average. Works between other compounds, and the distance, are unchecked. About a fifth of the library was added after this comparison: most of its magnets, ordered alloys and semimetals, every crystal of over 24 atoms, and those with Pr, Nd or a noble gas.", "properties": {"work of separation": {"bar": "missed, with an error in a change of 1.18 J/m², against a bar of 0.45 and 1.44 for predicting no change", "least_change_taken_as_resolved": "1.45 J/m²"}, "contact potential": {"bar": "missed, with an error in a change of 0.41 eV, against a bar of 0.30 and 0.82 for predicting no change", "least_change_taken_as_resolved": "0.45 eV"}}}, "warnings": ["Nothing tests how far the two crystals would react in time, or whether this interface could be grown. Other faces, endings or oxygen contents can give very different values."], "substrate": {"formula": "Pd", "space_group": "Fm-3m", "lattice_lengths_A": [3.897, 3.897, 3.897], "face": "(111)", "cells_in_the_ending": 1, "outer_planes_before_relaxing": "Pd, Pd at 2.3 Å", "bare_work_function_eV": 5.33}, "film": {"formula": "Ta5Si3", "space_group": "I4/mcm", "lattice_lengths_A": [9.935, 9.935, 5.081], "face": "(101)", "cells_in_the_ending": 1, "outer_planes_before_relaxing": "Ta, TaSi at 0.5 Å, Ta₂Si at 0.8 Å, Si at 1.2 Å", "on_the_relaxed_bare_face": "each element's outermost atom lies at a depth of 0.0 Å for Ta and 0.4 Å for Si", "note": "The lattice lengths are the unstrained crystal's, and the bare levels the strained film's.", "bare_work_function_eV": 4.15}, "fit": "1 cell of Ta₅Si₃(101) on 8 of Pd(111), with [1-1-1] along [2-31], in 52.6 Å² and 96 atoms; the film is strained by −1.2% and −3.9% in the plane and +2.2% along its normal", "values": {"work_of_separation_J_per_m2": 4.79, "shortest_distance_across_A": 2.39, "contact_potential_eV": -1.18}, "standard_errors": {}, "definitions": {"work_of_separation_J_per_m2": "The energy to part the interface into two relaxed slabs, with the film still strained.", "shortest_distance_across_A": "The shortest distance between an atom of the substrate and one of the film.", "contact_potential_eV": "The film's work function less the substrate's, on the bare faces that join."}, "search": ["the learned potential PET-MAD, with D3's dispersion, relaxed 48 placings of 3 pairs of endings, and has a work of separation of 5.17 J/m² for this one", "Ta₅Si₃ ends, before relaxing and in one cell of its face, in Ta, TaSi at 0.5 Å, Ta₂Si at 0.8 Å, Si at 1.2 Å"], "other_endings": ["in the same DFT with Ta₅Si₃ ending in TaSi, Ta₂Si at 0.4 Å, Si at 0.8 Å, Ta at 1.2 Å, which ranks 0.27 J/m² behind: contact potential −1.14 eV and work of separation 4.71 J/m², with a bare work function of 4.19 eV for Ta₅Si₃ and Si–Pd nearest across (its joined cell's furthest atom, of Pd, moved 0.77 Å)", "in the same DFT with Ta₅Si₃ ending in Ta, Ta at 0.7 Å, TaSi at 1.2 Å, Ta₂Si at 1.5 Å, which ranks 0.31 J/m² behind: contact potential −1.40 eV and work of separation 4.69 J/m², with a bare work function of 3.93 eV for Ta₅Si₃ and Ta–Pd nearest across (its joined cell's furthest atom, of Pd, moved 0.80 Å)"], "bonding": "shortest distance across 2.39 Å (Si–Pd, the film's atom first); contacts within 1.17 times their covalent radii and 0.7 Å of both atoms' shortest: Si–Pd 13.3 per nm² at 2.39–2.65 Å, Ta–Pd 26.6 per nm² at 2.53–3.12 Å", "structure": {"cell_A": [[-1.378, 7.16, 0.0], [-6.889, -2.387, 0.0], [0.0, 0.0, 40.32]], "symbols": "Pd Pd Pd Pd Pd Pd Pd Pd Pd Pd Pd Pd Pd Pd Pd Pd Pd Pd Pd Pd Pd Pd Pd Pd Pd Pd Pd Pd Pd Pd Pd Pd Pd Pd Pd Pd Pd Pd Pd Pd Pd Pd Pd Pd Pd Pd Pd Pd Ta Si Ta Ta Si Ta Si Ta Ta Si Ta Ta Si Ta Si Ta Ta Si Ta Ta Si Ta Si Ta Ta Si Ta Ta Si Ta Si Ta Ta Si Ta Ta Si Ta Si Ta Ta Si Ta Ta Si Ta Si Ta", "substrate_atoms": 48, "positions_from_the_learned_potential_A": [[-4.13, 0.8, 7.41], [-5.51, 1.59, 9.67], [-6.89, 2.39, 11.89], [-4.13, 0.8, 14.12], [-5.52, 1.59, 16.36], [-5.39, -0.0, 18.59], [-5.51, 3.18, 7.41], [-6.89, 3.97, 9.67], [-0.0, -0.0, 11.89], [-5.5, 3.19, 14.13], [-6.87, 3.96, 16.34], [-6.86, 2.3, 18.81], [-1.38, 0.8, 7.41], [-2.75, 1.59, 9.67], [-4.13, 2.39, 11.89], [-1.38, 0.79, 14.12], [-2.76, 1.59, 16.34], [-2.68, 0.03, 18.68], [-2.75, 3.18, 7.41], [-4.13, 3.97, 9.67], [-5.51, 4.77, 11.89], [-2.75, 3.19, 14.13], [-4.08, 3.99, 16.41], [-4.16, 2.38, 18.6], [-4.13, 5.57, 7.41], [-4.13, -0.8, 9.67], [-5.51, 0.0, 11.89], [-4.13, 5.56, 14.13], [-4.12, -0.82, 16.35], [-5.54, 4.7, 18.59], [-5.51, -1.59, 7.41], [-6.89, -0.8, 9.67], [-1.38, 2.39, 11.89], [-5.51, -1.59, 14.12], [-6.88, -0.8, 16.36], [-1.39, 7.01, 18.55], [-6.89, 0.8, 7.41], [-1.38, 3.97, 9.67], [-2.76, 4.77, 11.89], [-6.89, 0.8, 14.13], [-1.37, 4.03, 16.41], [-1.44, 2.47, 18.54], [-1.38, 5.57, 7.41], [-2.75, 6.36, 9.67], [-2.76, -0.0, 11.89], [-1.38, 5.57, 14.12], [-2.77, 6.35, 16.38], [-2.83, 4.84, 19.59], [-4.95, 1.08, 32.91], [-1.44, 6.23, 32.58], [-2.02, 0.78, 32.35], [-0.83, 3.76, 32.52], [-3.8, -1.12, 32.56], [-5.82, 3.57, 32.01], [-3.34, 2.97, 32.26], [-6.25, -1.03, 31.54], [-3.31, 5.22, 30.95], [-6.15, 1.38, 30.46], [-3.76, 0.55, 30.25], [-1.64, 2.85, 30.17], [-5.73, 5.22, 30.04], [-7.62, 3.41, 29.86], [-1.26, 0.3, 29.66], [-4.54, 3.08, 29.25], [-6.13, -0.78, 28.57], [-2.52, 4.39, 28.21], [-4.42, 6.06, 27.94], [-2.14, 1.86, 27.79], [-6.28, 4.26, 27.78], [-6.92, 1.74, 27.63], [-4.53, 0.92, 27.37], [-1.84, 6.62, 26.98], [-4.41, 3.29, 26.28], [-7.23, -0.56, 25.89], [-4.84, -1.38, 25.63], [-2.72, 0.87, 25.48], [-6.85, 3.28, 25.49], [-1.82, 3.86, 25.36], [-3.72, 5.51, 25.05], [-5.64, 1.15, 24.71], [-1.71, 6.82, 23.97], [-3.64, 2.41, 23.61], [-5.53, 4.1, 23.36], [-3.25, -0.11, 23.15], [-7.39, 2.31, 23.2], [-1.13, 2.21, 23.09], [-5.6, -1.01, 22.82], [-2.95, 4.62, 22.44], [-5.51, 1.38, 21.72], [-1.48, -0.27, 21.26], [-7.28, 3.82, 21.05], [-3.96, -1.05, 20.76], [-1.08, 3.74, 20.79], [-2.85, 1.84, 20.82], [-4.72, 3.62, 20.65], [-6.83, -0.83, 20.47]], "relaxed_positions_A": [[-4.13, 0.8, 7.41], [-5.51, 1.59, 9.67], [-6.89, 2.39, 11.89], [-4.14, 0.8, 14.12], [-5.54, 1.62, 16.37], [-5.43, 0.01, 18.58], [-5.51, 3.18, 7.41], [-6.89, 3.97, 9.67], [0.0, 0.0, 11.89], [-5.5, 3.2, 14.13], [-6.9, 3.98, 16.34], [-6.9, 2.33, 18.81], [-1.38, 0.8, 7.41], [-2.75, 1.59, 9.67], [-4.13, 2.39, 11.89], [-1.39, 0.8, 14.12], [-2.79, 1.61, 16.35], [-2.72, 0.04, 18.67], [-2.75, 3.18, 7.41], [-4.13, 3.97, 9.67], [-5.51, 4.77, 11.89], [-2.75, 3.2, 14.14], [-4.12, 4.01, 16.42], [-4.19, 2.41, 18.64], [-4.13, 5.57, 7.41], [-4.13, -0.8, 9.67], [-5.51, 0.0, 11.89], [-4.14, 5.57, 14.13], [-4.15, -0.79, 16.34], [-5.58, 4.71, 18.6], [-5.51, -1.59, 7.41], [-6.89, -0.8, 9.67], [-1.38, 2.39, 11.89], [-5.53, -1.58, 14.12], [-6.92, -0.77, 16.35], [-1.42, 7.05, 18.54], [-6.89, 0.8, 7.41], [-1.38, 3.97, 9.67], [-2.76, 4.77, 11.89], [-6.9, 0.81, 14.13], [-1.41, 4.05, 16.41], [-1.47, 2.48, 18.57], [-1.38, 5.57, 7.41], [-2.75, 6.36, 9.67], [-2.76, 0.0, 11.89], [-1.39, 5.58, 14.11], [-2.8, 6.37, 16.36], [-2.85, 4.89, 19.62], [-4.97, 1.08, 32.97], [-1.46, 6.24, 32.64], [-2.04, 0.78, 32.41], [-0.85, 3.76, 32.58], [-3.82, -1.11, 32.62], [-5.84, 3.58, 32.07], [-3.36, 2.97, 32.32], [-6.26, -1.03, 31.6], [-3.33, 5.22, 31.01], [-6.17, 1.38, 30.52], [-3.78, 0.56, 30.31], [-1.66, 2.85, 30.23], [-5.75, 5.23, 30.1], [-7.64, 3.41, 29.92], [-1.28, 0.31, 29.72], [-4.56, 3.09, 29.31], [-6.15, -0.77, 28.63], [-2.54, 4.39, 28.27], [-4.44, 6.07, 28.0], [-2.16, 1.87, 27.85], [-6.3, 4.26, 27.84], [-6.94, 1.74, 27.69], [-4.54, 0.92, 27.44], [-1.86, 6.62, 27.04], [-4.42, 3.29, 26.34], [-7.25, -0.55, 25.95], [-4.85, -1.38, 25.69], [-2.74, 0.88, 25.53], [-6.86, 3.27, 25.54], [-1.84, 3.86, 25.38], [-3.74, 5.52, 25.12], [-5.67, 1.15, 24.73], [-1.72, 6.82, 24.05], [-3.65, 2.4, 23.64], [-5.54, 4.1, 23.4], [-3.28, -0.12, 23.18], [-7.41, 2.32, 23.22], [-1.15, 2.22, 23.11], [-5.63, -1.02, 22.85], [-2.95, 4.63, 22.5], [-5.54, 1.38, 21.76], [-1.49, -0.27, 21.35], [-7.29, 3.81, 21.05], [-3.99, -1.03, 20.74], [-1.12, 3.74, 20.79], [-2.88, 1.8, 20.85], [-4.71, 3.64, 20.72], [-6.85, -0.84, 20.49]], "largest_force_eV_per_A": 0.038}, "run_times": ["structure search with the learned potential PET-MAD and D3 (96 atoms): 282 s on 16 vCPUs (AMD EPYC).", "r²SCAN+rVV10 relaxation of a slab in our DFT code, 7 runs (48 to 96 atoms): 39 to 159 s each on 16 vCPUs (AMD EPYC).", "r²SCAN+rVV10 single point of a slab in our DFT code, 7 runs (48 to 96 atoms): 78 to 477 s each on 16 vCPUs (AMD EPYC, Intel Xeon)."]}